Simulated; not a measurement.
{"compound": "Cd(C17H29)2", "formula": "C34H58Cd", "g_per_mol": 579.3, "ligands_with_charges_guessed_from_their_bond_lengths": {"C17H29": "CC(C)(C)c1cc(C(C)(C)C)[c-](C(C)(C)C)c1, bound by 1 C"}, "crystal": "The start is a measured structure (at 193 K, Bentz et al., 2006, doi:10.1021/om0510021; COD 4074917). As it's used here, it's in P2_1/c and is made of molecules, with 2 C34H58Cd in a primitive cell.", "method": "Plane-wave PAW DFT in VASP 6.6.1, at 520 eV, without spin–orbit coupling. rev-vdW-DF2 relaxed the crystal, with its cell and in its starting symmetry unless a mode at Γ proved clearly unstable, and the free molecule. r²SCAN-D4, r²SCAN+rVV10 and, in all but the dearest crystals, PBE0-D4 are single points on those structures. The compound is taken to stay this crystal and to evaporate whole: melting, other crystal forms, the loss of a ligand and decomposition weren't calculated, so a value doesn't show that it can be sublimed. Each molecule is in a cube that keeps it over 9 Å from its images, with a dipole correction. The crystal's k-mesh is 2×2×1 for its energies, in a primitive cell of 8.9×11.4×15.7 Å, and repeats over at least 10.5 Å for its relaxation. PBE0's exact exchange is cut off at 7 Å in both phases. No larger or smaller molecule was tried in the vapour. Its vibrations weren't calculated, so it has no vapour pressure, and the crystal's stability is untested.", "known_errors": ["In a check against measurements, rev-vdW-DF2 met our marks for enthalpies and temperatures, but missed our mark for changes between like compounds. They're mostly halides, carbonyls, cyclopentadienyls and β-diketonates, with no amide or alkoxide. Some vibrations, single points and gases' shapes were redone after its first scores.", "On 69 measured crystals the enthalpy's mean error was 13% in rev-vdW-DF2, 13% in r²SCAN-D4, 19% in r²SCAN+rVV10 and 11% in PBE0-D4, with biases of +8%, +3%, +17% and +3%. Part of that is the measurements', as two of one compound differ by 13% on average, in the 39 that have several. In rev-vdW-DF2 the change between 92 like pairs was off by 14 kJ/mol (81% of its mean size), with the right sign in 40 of the 53 changes of 10 kJ/mol or more.", "On 29, the kelvins at which a measured pressure is reached were off by 8%, 12%, 8% and 12%, in that order of methods, and the pressures by a mean 1.0, 1.6, 1.0 and 1.7 powers of ten. For the 16 metal-organics, hypothetical packings included, log10 of the calculated pressure over the measured one averaged +1.2, +1.9, +0.1 and +2.4, and 9 M(acac)3's entropies of sublimation were 12 to 20% too high, which r²SCAN+rVV10's high enthalpies offset.", "Hypothetical packings were off by 24% in 25 enthalpies and 15% in 6 temperatures, in rev-vdW-DF2. The worst temperature, ZrBr4's, was off by -44%.", "A second DFT program, our DFT code, repeated 44 early crystals' static energies on the same structures. It differed by a mean 1.5% in r²SCAN+rVV10, but was always lower in rev-vdW-DF2: by 4 to 7% for compounds with carbon, and by up to 18% for halides.", "In small crystals, 680 eV (six tested) or finer grids (five) moved the static energies by 0.6% at most. Another 3 Å on the least vacuum and the mesh's least repeat (eleven) moved them by up to 0.3%, or 2% in SbI3. A larger cell for the vibrations moved six crystals' entropies by up to 1.6%, and their lowest optical modes by up to 7%, but in 39 whose first cell had forces of over 0.04 eV/Å it moved the entropy by up to 6%, and in 17 of those a low mode by 10 to 58%. ", "For a random 30 early molecules of over 35 atoms, a longer search of the gas's shapes, from another seed, gained at most 0.6 kJ/mol (0.3% of the static energy). "], "spin": {"net_unpaired_electrons": "0", "about": "No other spin of the crystal's own molecule was calculated."}, "sublimation": [{"change": "Cd(C17H29)2, crystal → Cd(C17H29)2, gas", "static_energy_kJ_per_mol": {"rev-vdW-DF2": 162.1, "r²SCAN-D4": 137.9, "r²SCAN+rVV10": 164.3, "PBE0-D4": 129.6, "range": "34.7 kJ/mol, 23% of their mean size"}, "enthalpy_at_298_K_kJ_per_mol_guessed_as_2RT_less": {"rev-vdW-DF2": 157.1, "r²SCAN-D4": 132.9, "r²SCAN+rVV10": 159.4, "PBE0-D4": 124.7, "range": "34.7 kJ/mol, 24% of their mean size"}}], "parts_of_the_first_static_energy_kJ_per_mol": {"parting_the_rigid_molecules_in_rev-vdW-DF2": 166.9, "their_relaxing_in_the_gas_in_rev-vdW-DF2": -4.9, "the_D4_term_of_r²SCAN-D4": 105.1, "the_D4_term_of_PBE0-D4": 159.4}, "in_rev-vdW-DF2": {"mean_bonds_Å": {"measured": {"Cd–C": 2.201}, "relaxed_crystal": {"Cd–C": 2.224}, "gas": {"Cd–C": 2.22}}, "crystal": {"density_g_per_cm3": 1.224, "short_contacts_between_molecules_Å": {"H···H": 2.17, "C···H": 2.86, "C···C": 3.6}, "space_group": "P2_1/c", "hall_symbol": "-P 2ybc", "cell_Å_and_degrees": [8.907, 11.432, 16.649, 90.0, 111.998, 90.0], "fractional_sites": "Cd 0.0000 0.5000 0.0000; C 0.3478 0.6412 0.1033; C 0.1672 0.5832 0.1612; C 0.3278 0.5745 0.1716; C 0.2035 0.6932 0.0505; C 0.5927 0.5897 0.2955; C 0.3939 0.4342 0.2965; C 0.5377 0.4197 0.1937; C 0.3481 0.7564 0.9534; C 0.1718 0.8985 0.9859; C 0.0528 0.7262 0.8878; C 0.0105 0.8318 0.1548; C 0.8145 0.7766 0.0059; C 0.8343 0.6546 0.1304; C 0.0770 0.6565 0.0850; C 0.4607 0.5050 0.2389; C 0.1910 0.7671 0.9712; C 0.9357 0.7292 0.0920; H 0.4607 0.6451 0.0922; H 0.1131 0.5447 0.2038; H 0.5448 0.6476 0.3332; H 0.6964 0.5407 0.3411; H 0.6381 0.6452 0.2554; H 0.2967 0.3745 0.2573; H 0.4907 0.3804 0.3427; H 0.3445 0.4919 0.3338; H 0.5959 0.4674 0.1556; H 0.6302 0.3649 0.2418; H 0.4455 0.3611 0.1494; H 0.3767 0.6647 0.9449; H 0.3339 0.8040 0.8933; H 0.4522 0.7949 0.0061; H 0.1698 0.9489 0.9290; H 0.0602 0.9190 0.9964; H 0.2748 0.9300 0.0426; H 0.9341 0.7242 0.8936; H 0.0433 0.7856 0.8339; H 0.0785 0.6379 0.8693; H 0.9154 0.8812 0.1677; H 0.0971 0.7986 0.2169; H 0.0757 0.8926 0.1282; H 0.7195 0.8272 0.0178; H 0.8693 0.8345 0.9721; H 0.7543 0.7040 0.9617; H 0.7336 0.7079 0.1337; H 0.7811 0.5778 0.0891; H 0.9040 0.6233 0.1964"}, "gas": {"Cd(C17H29)2": {"search": "The learned potential OrbMol-v2 relaxed 40 shaken starts, with any groups turned, and no other isomer tried. DFT relaxed the shape that it has in the crystal's start, and the potential's lowest. The second ended lower, by 1.2 kJ/mol.", "ligand_atoms_at_bonding_distance": "Cd has 3 C", "dipole_D": 0.33, "structure_Å": "Cd -0.052 0.028 -0.109; C 2.819 -1.360 -0.890; C -2.805 1.192 1.276; C 1.119 -0.819 -2.278; C -0.786 0.994 2.273; C 2.459 -0.583 -2.035; C -2.110 0.619 2.387; C 1.739 -2.091 -0.402; C -1.955 1.943 0.468; C 2.643 1.155 -3.845; C 4.154 1.262 -1.853; C 4.434 -0.570 -3.541; C -3.916 0.494 4.098; C -1.727 -0.642 4.530; C -3.280 -1.555 2.794; C 3.235 -2.784 1.509; C 1.774 -4.484 0.480; C 0.809 -2.629 1.912; C -3.907 2.256 -1.099; C -2.514 4.212 -0.525; C -1.634 2.377 -2.038; C -0.007 -3.794 -2.614; C -1.454 -3.264 -0.614; C -1.586 -1.867 -2.622; C 0.110 4.008 2.087; C 1.014 3.459 -0.195; C 1.827 2.221 1.762; C 0.567 -1.761 -1.275; C -0.583 1.830 1.069; C 3.403 0.315 -2.810; C -2.743 -0.264 3.444; C 1.859 -2.984 0.840; C -2.462 2.687 -0.774; C -0.600 -2.664 -1.742; C 0.564 2.867 1.149; H 3.804 -1.330 -0.427; H -3.858 1.015 1.067; H 0.546 -0.421 -3.112; H 0.001 0.760 2.985; H 1.886 1.796 -3.363; H 3.341 1.806 -4.394; H 2.130 0.516 -4.582; H 4.740 0.701 -1.110; H 4.849 1.906 -2.416; H 3.452 1.913 -1.308; H 5.000 -1.188 -2.827; H 3.931 -1.248 -4.249; H 5.152 0.051 -4.103; H -3.562 1.422 4.573; H -4.398 -0.131 4.868; H -4.680 0.766 3.353; H -0.882 -1.209 4.109; H -2.207 -1.271 5.297; H -1.326 0.255 5.029; H -4.006 -1.330 1.997; H -3.782 -2.189 3.544; H -2.458 -2.139 2.351; H 3.395 -1.734 1.798; H 3.286 -3.399 2.422; H 4.060 -3.096 0.850; H 0.797 -4.776 0.076; H 2.539 -4.739 -0.270; H 1.957 -5.097 1.378; H -0.220 -2.684 1.539; H 0.894 -3.314 2.773; H 0.978 -1.603 2.283; H -3.977 1.170 -1.266; H -4.239 2.764 -2.019; H -4.608 2.532 -0.297; H -2.963 4.722 -1.394; H -1.524 4.653 -0.356; H -3.134 4.429 0.359; H -0.567 2.591 -1.920; H -2.005 2.973 -2.889; H -1.740 1.313 -2.311; H 0.557 -3.367 -3.458; H 0.679 -4.432 -2.040; H -0.811 -4.430 -3.020; H -2.265 -3.870 -1.050; H -0.889 -3.914 0.063; H -1.924 -2.466 -0.013; H -2.425 -2.520 -2.913; H -2.012 -1.009 -2.072; H -1.126 -1.494 -3.547; H 0.914 4.753 2.206; H -0.144 3.609 3.081; H -0.779 4.522 1.694; H 1.868 4.135 -0.029; H 0.231 4.039 -0.697; H 1.349 2.664 -0.884; H 2.644 2.959 1.781; H 2.172 1.360 1.161; H 1.671 1.881 2.795"}}}, "run_times": ["r²SCAN single point on a molecule, to choose its spin, in VASP (93 atoms): 72 s on 32 vCPUs (Intel Xeon).", "rev-vdW-DF2 relaxation of a crystal and its cell in VASP (186 atoms): 1,398 s on 16 vCPUs (AMD EPYC).", "single points on a crystal, up to r²SCAN+rVV10, in VASP (186 atoms): 645 s on 16 vCPUs (AMD EPYC).", "single points on a crystal, up to PBE0, in VASP (186 atoms): 2,167 s on 16 vCPUs (Intel Xeon).", "rev-vdW-DF2 single point on a molecule in its crystal's shape, in VASP (93 atoms): 157 s on 32 vCPUs (Intel Xeon).", "a search of a molecule's shapes, with the learned potential OrbMol-v2 (93 atoms): 689 s on 8 vCPUs (AMD EPYC).", "rev-vdW-DF2 relaxation of a molecule in VASP, 2 runs (93 atoms): 768 to 1,415 s each on 32 vCPUs (AMD EPYC).", "single points on a molecule, up to r²SCAN+rVV10, in VASP (93 atoms): 712 s on 32 vCPUs (AMD EPYC).", "single points on a molecule, up to PBE0, in VASP (93 atoms): 514 s on 32 vCPUs (AMD EPYC)."]}